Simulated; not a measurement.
{"formula": "La6OsO12", "space_group": "R-3", "property": "orbital make-up of the electronic states", "method": {"name": "r²SCAN, with Löwdin's projections of the states", "program": "our DFT code", "known_error": "In our tests on 61 crystals, our DFT code and VASP agreed within 0.05 eV on a centre and 1 point on a share nine times in ten, but another choice of orbitals often changes a share by 10 to 60% of itself, and typically moves a centre by 0.1 eV, or by 0.3 for an early metal's d and 0.7 for a metal's p."}, "notes": ["Our DFT code projects the states on free atoms' orbitals, made orthogonal by Löwdin's method, and our own script averages over energy, so counts and shares are approximate.", "A shell's centre is the mean energy of the middle 80% of its filled states, over all its element's atoms, and its marks are the means around their 10% and 90% points. Its count includes its share of the bonds, so a formally empty shell has one too.", "What a shell has below the lowest energy that is counted, as in the 2s bands of N, O and F, is left out, so its count can be short.", "Energies are from the valence-band top, and states are counted down to −12 eV. A shell may have gaps between its marks, so its centre is a mean and needn't be a level. Weight in a distant band can pull a mark far out, and the centre too.", "The shares of the highest filled and the lowest empty state are means over any states that are degenerate with them. Those within 0.3 eV can differ, since a flatter band nearby can outweigh that state.", "The rest of the states lies in shells that aren't named, such as most elements' outer s, or in no orbital, as between the atoms. Most metals' empty p shells aren't projected on, so their neighbours' counts and shares take in part of that weight.", "The d shell of La is wide enough to take in part of the neighbours' states, so its weight in the filled states can be too high.", "The f shell of La is empty in the free atom, so its count is mixed in from other states, and its weight in the filled states depends much on the projection.", "These states are calculated without spin–orbit coupling, which would split Os 5d.", "The remaining notes are on the crystal's structure and ground state.", "The magnetic orders were compared without spin–orbit coupling, which is strong on Os, and can change which is lowest.", "r²SCAN can choose the wrong magnetic order, or give one to a crystal that really has none."], "caution": "The crystal's structure or ground state is in some doubt; see the notes after the results.", "structure": {"cell": {"a": 10.306, "c": 9.927}, "sites": [["La", "18f", 0.0478, 0.2557, 0.649], ["Os", "3a", 0, 0, 0], ["O", "18f", 0.0374, 0.2279, 0.4048], ["O", "18f", 0.0411, 0.1761, 0.8944]], "relaxed_in": "r²SCAN", "starting_structure": "a calculated one from the Open Quantum Materials Database"}, "values": {"filled_shells": {"La 5d": {"electrons_per_atom": 1.1, "centre_eV": -2.98, "lower_mark_eV": -4.5, "upper_mark_eV": -1.8}, "La 4f": {"electrons_per_atom": 0.2, "centre_eV": -2.04, "lower_mark_eV": -3.3, "upper_mark_eV": -1.3}, "Os 5d": {"electrons_per_atom": 5.0, "centre_eV": -4.95, "lower_mark_eV": -6.2, "upper_mark_eV": -0.1}, "O 2p": {"electrons_per_atom": 4.8, "centre_eV": -2.63, "lower_mark_eV": -4.9, "upper_mark_eV": -1.4}}, "shares_within_0.3_eV_of_the_valence_band_top_percent": {"O 2p": 47, "Os 5d": 43, "La 5d": 5, "La 4f": 1, "the rest": 4}, "shares_within_0.3_eV_of_the_conduction_band_bottom_percent": {"Os 5d": 48, "O 2p": 42, "La 5d": 5, "La 4f": 1, "the rest": 3}, "shares_of_the_highest_filled_state_percent": {"O 2p": 49, "Os 5d": 43, "La 5d": 3, "La 4f": 2, "the rest": 3}, "shares_of_the_lowest_empty_state_percent": {"Os 5d": 48, "O 2p": 40, "La 5d": 5, "La 4f": 1, "the rest": 5}, "other_spins_edge_below_the_valence_band_top_eV": 1.16, "other_spins_edge_above_the_conduction_band_bottom_eV": 0.59, "top_and_bottom_have_opposite_spins": false}, "ground_state": {"method": "r²SCAN", "program": "our DFT code", "energy_above_hull_meV_per_atom": 3, "magnetic_order": "ferromagnetic", "kind_of_order_is_decided_in_this_method": false}, "notes_on_the_results": {"notes": ["The remaining notes are on the crystal's structure and ground state.", "The magnetic order is undecided, since the lowest states are too close to rank with confidence.", "A distortion to a lower symmetry strains the crystal by up to 0.5% and shifts atoms by up to 0.05 Å, which is averaged out in the structure that is given.", "Without a U, the gap in r²SCAN of a compound with moments on an open d shell can be several times too narrow."]}, "run_times": {"this_property": ["Our DFT code, r²SCAN single point with density of states (19 atoms, 5×5×5 k-mesh, 9×9×9 k-mesh for the density of states, spin-polarised): 2.8 min on 16 vCPUs (AMD EPYC)."]}}